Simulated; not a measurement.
{"formula": "AcVO3", "space_group": "Imma", "property": "orbital make-up of the electronic states", "method": {"name": "r²SCAN+U (U = 1 eV on V), with Löwdin's projections of the states", "program": "our DFT code", "known_error": "In our tests on eleven compounds of Cr to Ni, VASP's U, which acts on other orbitals than our DFT code's, gave the d states 1 to 9 points more of the valence edge, in one made the lowest empty state another band's, and moved the d states' centre up by up to 0.4 eV and the anion's p down by up to 0.6 in the five where those were compared, while another choice of orbitals often changes a share by 10 to 60% of itself."}, "notes": ["Our DFT code projects the states on free atoms' orbitals, made orthogonal by Löwdin's method, and our own script averages over energy, so counts and shares are approximate.", "A shell's centre is the mean energy of the middle 80% of its filled states, over all its element's atoms, and its marks are the means around their 10% and 90% points. Its count includes its share of the bonds, so a formally empty shell has one too.", "What a shell has below the lowest energy that is counted, as in the 2s bands of N, O and F, is left out, so its count can be short.", "Energies are from the valence-band top, and states are counted down to −12 eV. A shell may have gaps between its marks, so its centre is a mean and needn't be a level. Weight in a distant band can pull a mark far out, and the centre too.", "The U lowers the filled states of the shell that it acts on and raises the empty ones, so these figures depend on its size.", "The shares of the highest filled and the lowest empty state are means over any states that are degenerate with them. Those within 0.3 eV can differ, since a flatter band nearby can outweigh that state.", "The rest of the states lies in shells that aren't named, such as most elements' outer s, or in no orbital, as between the atoms. Most metals' empty p shells aren't projected on, so their neighbours' counts and shares take in part of that weight.", "The d shell of Ac is wide enough to take in part of the neighbours' states, so its weight in the filled states can be too high.", "The f shell of Ac is empty in the free atom, so its count is mixed in from other states, and its weight in the filled states depends much on the projection.", "The values leave out spin–orbit coupling.", "The remaining notes are on the crystal's structure and ground state.", "In our tests on oxides, the gap in r²SCAN with a U missed measured ones by 0.5 eV on average, and was about as often too wide as too narrow.", "r²SCAN+U can choose the wrong magnetic order, or give one to a crystal that really has none."], "caution": "The crystal's structure or ground state is in some doubt; see the notes after the results.", "values": {"filled_shells": {"Ac 6d": {"electrons_per_atom": 1.1, "centre_eV": -4.73, "lower_mark_eV": -6.1, "upper_mark_eV": -2.7}, "Ac 5f": {"electrons_per_atom": 0.4, "centre_eV": -4.21, "lower_mark_eV": -6.1, "upper_mark_eV": -2.5}, "V 3d": {"electrons_per_atom": 3.1, "centre_eV": -2.64, "lower_mark_eV": -5.7, "upper_mark_eV": -0.2}, "O 2p": {"electrons_per_atom": 4.9, "centre_eV": -4.25, "lower_mark_eV": -5.9, "upper_mark_eV": -2.7}}, "shares_within_0.3_eV_of_the_valence_band_top_percent": {"V 3d": 74, "O 2p": 21, "Ac 6d": 3, "Ac 5f": 1, "the rest": 1}, "shares_within_0.3_eV_of_the_conduction_band_bottom_percent": {"V 3d": 82, "O 2p": 13, "Ac 6d": 2, "Ac 5f": 1, "the rest": 1}, "shares_of_the_highest_filled_state_percent": {"V 3d": 72, "O 2p": 24, "Ac 5f": 2, "the rest": 2}, "shares_of_the_lowest_empty_state_percent": {"V 3d": 83, "O 2p": 11, "Ac 6d": 3, "Ac 5f": 2, "the rest": 1}}, "structure": {"cell": {"a": 5.557, "b": 8.036, "c": 5.662}, "sites": [["Ac", "4e", 0, 0.25, 0.5], ["V", "4a", 0, 0, 0], ["O", "4e", 0, 0.25, 0.9476], ["O", "8g", 0.25, 0.0291, 0.25]], "relaxed_in": "r²SCAN+U (U = 1 eV on V)", "starting_structure": "a calculated one from the Alexandria database"}, "ground_state": {"method": "r²SCAN+U", "program": "our DFT code", "energy_above_hull_meV_per_atom": 0, "magnetic_order": "antiferromagnetic"}, "notes_on_the_results": {"notes": ["The remaining notes are on the crystal's structure and ground state.", "The electrons with a U may settle in several states, and this is the lowest that a search found in this cell."]}, "run_times": {"this_property": ["Our DFT code, r²SCAN+U single point with density of states (20 atoms, 75 k-points, 700-point k-mesh for the density of states, spin-polarised): 29 s on 16 vCPUs (AMD EPYC)."]}}